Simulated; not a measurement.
{"material": "amorphous SiO₂/largely crystalline HfO₂ with an oxide layer of 75% Sr and 25% Nb", "family": "dipole layers between amorphous silica and largely crystalline hafnia", "design": {"dopant": "Nb", "codopant": "Sr", "share": 75}, "added_cations_1e14_per_cm2": {"Nb": 1.81, "Sr": 5.44}, "method": "Learned potentials made this structure. NEP89 quenched the two films, and PET-MAD relaxed them, and then, with every mass set to 25 u, melted the middle of the stack at 5000 K, held it at 3200 K for 4.5 ps, cooled it to 1400 K in 9 ps and then to 100 K, and relaxed it. r²SCAN at 500 eV (PAW, Γ point, dipole correction) then relaxed it for up to 12 steps, towards 0.12 eV/Å. Atoms tagged 0 stayed where the potentials put them, and those tagged 2 moved as one body. The undoped stacks' and crystalline oxides' values were calculated beforehand in the DFT code, with the same PAW files. A threshold shift is the vacuum step of a blank, which is the same stack with a layer of HfO₂, less this stack's.", "check_against_measurements": "This method missed its check: for six elements, differences between mean shifts were 0.32 V off, where 0.25 was allowed and predicting no change gives 0.44. That supports a large change's direction, and not its size. The other quantities are unchecked. No measured shift was compared for Nb. Measured with Sr alone, in other stacks: the most negative of five caps of unknown dose (Kirsch et al., Applied Physics Letters, 2008), whose shifts were 0.25 to 0.6 V in size (Sivasubramani et al., VLSI Symposium 2007).", "limits": "There is no silicon channel, gate metal or fixed charge, and the layer was put at the interface by hand. The potentials have no explicit long-range electrostatics. PET-MAD's energies favour large dipoles more than r²SCAN's do, so it probably exaggerates differences between layers. The slab's free faces can set its gap. The melt's height is fixed by an assumed volume for each oxide, which the added thickness mostly repeats.", "note": "This is one small glass. Its step scatters from glass to glass by 0.6 to 1.2 V, depending on the layer, so only the mean of many is a prediction. A state's shares are as the DFT code divides it among the atoms, and another division would give other shares.", "zero_of_the_shifts": "The blank only adds HfO₂ to HfO₂, which should shift nothing, yet its vacuum step lies 0.26 ± 0.05 V from that of the stack with no layer, for an unknown cause. So the zero of these shifts is unsure by about that much, and those from the blank were mostly more negative than the measured ones.", "threshold_shift_of_all_cells_V": {"mean": -0.974, "standard_error": 0.083, "cells": 128, "mean_from_the_stack_with_no_layer": -0.709}, "r2SCAN": {"vacuum_step_hafnia_less_silica_eV": -1.939, "slab_gap_eV": 3.363, "highest_filled_state_shares": {"O": 0.95, "Si": 0.03, "Hf": 0.01, "Sr": 0.01, "Nb": 0.0}, "lowest_empty_state_shares": {"O": 0.34, "Si": 0.0, "Hf": 0.04, "Sr": 0.01, "Nb": 0.61}, "threshold_shift_V": 0.078, "largest_force_left_eV_per_angstrom": 0.097, "dopants": {"Nb": {"effective_coordination_number": 3.82, "oxygen_bond_angstrom": 1.858, "share_of_its_oxygens_on_Si": 0.0, "share_of_its_oxygens_on_Hf": 0.75}, "Sr": {"effective_coordination_number": 5.67, "oxygen_bond_angstrom": 2.554, "share_of_its_oxygens_on_Si": 0.46, "share_of_its_oxygens_on_Hf": 0.62}}, "Si_O_Si_bridges": 43, "oxygens_on_one_Si": 10, "O_O_bonds": 0}, "structure_from_the_learned_potentials": {"cell_angstrom": [10.5, 10.5, 29.0], "elements": "O O O O Si O Si O O O O O Si O O Si Si Si O Si Si O O O Si O Si O O Si O O O Si O O O O O Si Si O O Si O O O O O Si Si O O O O O O Si Si O Si O O O Si Si O O Si O O Si O Hf Hf O O O O O O O O O O O O Hf O O Hf Hf O O O Hf Hf O O Hf O Hf Hf O Hf Hf Hf Hf O O Hf O Hf O O O O O O O O O O Hf O O O O Hf Hf Hf Hf O O O O Hf O Hf O O Hf O O Sr O O O O Sr O Sr O O Sr Nb Sr O Nb O O O Sr", "tags": "0100111100100001010001101111000100100000111011001000101111110001101011012121122222111221122212221112111211211122221211112111212221121222222121111111111111111111111", "positions_angstrom": [[7.958, 3.794, 7.647], [6.175, 8.538, 10.032], [5.118, 6.359, 5.347], [9.864, 5.05, 6.096], [2.838, 9.829, 9.506], [0.723, 2.853, 9.783], [3.341, 4.371, 11.1], [6.399, 10.144, 12.1], [9.252, 0.925, 7.799], [0.346, 1.408, 5.666], [4.657, 3.532, 11.639], [6.62, 9.999, 7.661], [1.799, 3.466, 8.61], [5.679, 4.941, 7.436], [5.818, 0.955, 5.488], [1.178, 8.325, 11.593], [1.825, 1.175, 6.343], [6.033, 8.637, 11.647], [1.164, 7.209, 6.554], [4.845, 2.131, 6.039], [5.746, 4.946, 5.803], [6.372, 3.716, 9.683], [6.968, 2.251, 11.687], [1.703, 10.051, 6.349], [0.996, 1.348, 10.441], [4.55, 8.279, 12.188], [7.946, 6.262, 11.701], [6.971, 4.945, 11.843], [5.318, 7.782, 7.677], [0.31, 5.913, 7.128], [3.46, 8.271, 6.002], [2.084, 4.235, 12.044], [8.858, 8.914, 8.828], [5.643, 9.071, 8.61], [2.397, 9.124, 10.891], [2.117, 8.838, 8.428], [7.311, 4.863, 5.339], [4.976, 3.59, 5.287], [1.847, 2.175, 7.631], [2.095, 8.552, 6.829], [9.446, 7.502, 9.42], [5.761, 0.829, 16.071], [7.911, 0.494, 10.117], [9.296, 1.217, 6.169], [9.228, 5.992, 12.596], [3.077, 3.919, 9.505], [4.357, 10.012, 8.928], [9.771, 6.56, 8.154], [8.292, 6.65, 10.176], [6.4, 3.652, 8.12], [5.002, 7.804, 6.077], [8.697, 2.614, 5.593], [0.207, 7.689, 10.441], [8.28, 0.032, 5.62], [10.479, 0.193, 9.911], [5.385, 4.17, 16.193], [3.88, 5.941, 11.133], [9.078, 0.007, 9.124], [8.82, 9.169, 16.416], [0.305, 9.082, 12.72], [6.719, 10.214, 6.024], [3.318, 1.574, 5.765], [5.481, 2.404, 7.549], [8.772, 0.646, 12.708], [7.558, 0.748, 11.702], [8.514, 4.124, 6.151], [2.421, 0.864, 9.815], [6.064, 8.851, 5.399], [6.22, 3.602, 11.274], [7.042, 7.514, 12.317], [1.253, 4.799, 7.861], [3.668, 6.89, 12.438], [6.327, 2.384, 21.889], [8.941, 9.371, 19.522], [7.792, 2.382, 23.282], [7.452, 5.933, 17.852], [10.277, 4.049, 20.081], [1.074, 5.884, 21.892], [1.074, 9.389, 21.889], [1.076, 2.388, 21.899], [9.05, 9.398, 21.692], [3.838, 7.638, 23.648], [7.656, 0.764, 19.314], [10.054, 2.662, 17.887], [2.358, 2.356, 18.257], [6.644, 4.13, 23.711], [3.801, 9.399, 21.693], [0.086, 0.388, 13.71], [5.389, 2.399, 18.216], [3.836, 4.136, 23.659], [5.214, 7.633, 22.183], [7.796, 5.881, 23.281], [7.687, 7.78, 19.545], [1.399, 7.637, 23.701], [9.052, 2.385, 21.7], [5.208, 0.635, 22.181], [6.25, 4.313, 18.232], [4.913, 9.34, 18.045], [4.129, 6.381, 13.874], [10.458, 0.637, 22.184], [4.623, 0.603, 19.919], [6.127, 7.56, 17.987], [3.593, 9.203, 19.6], [6.649, 7.632, 23.707], [3.574, 5.878, 19.655], [6.064, 0.468, 18.07], [7.796, 9.386, 23.278], [3.801, 2.532, 19.58], [10.147, 0.613, 20.014], [2.166, 9.469, 18.259], [2.546, 5.884, 23.278], [6.323, 9.384, 21.893], [2.545, 2.386, 23.286], [9.084, 4.136, 23.655], [2.527, 4.139, 20.014], [1.392, 0.634, 23.71], [1.693, 0.109, 14.845], [4.906, 5.866, 18.134], [1.756, 7.547, 16.217], [7.787, 4.039, 19.543], [9.083, 0.634, 23.656], [10.191, 7.74, 20.018], [5.06, 4.18, 20.014], [8.824, 5.987, 19.482], [6.641, 0.635, 23.707], [7.528, 9.462, 17.466], [3.834, 0.637, 23.655], [1.396, 4.138, 23.713], [10.461, 7.637, 22.179], [8.997, 2.344, 19.596], [1.135, 7.563, 18.108], [10.46, 4.134, 22.187], [10.27, 5.874, 18.161], [9.051, 5.887, 21.695], [9.088, 7.638, 23.648], [3.804, 5.882, 21.695], [2.545, 9.389, 23.276], [3.801, 2.389, 21.701], [5.208, 4.131, 22.186], [0.999, 4.105, 16.335], [6.325, 5.88, 21.896], [1.115, 4.074, 18.484], [4.955, 7.634, 19.989], [10.149, 2.39, 14.559], [3.628, 9.091, 15.428], [5.5, 7.544, 16.16], [0.855, 1.435, 12.04], [2.032, 7.246, 12.515], [9.95, 8.984, 17.708], [0.024, 7.062, 14.41], [6.824, 3.105, 14.055], [0.947, 0.647, 17.078], [9.114, 4.998, 15.158], [9.448, 10.38, 15.558], [3.319, 5.505, 15.907], [9.743, 3.526, 15.946], [6.842, 6.208, 14.694], [7.766, 3.043, 16.802], [6.318, 2.634, 15.641], [2.274, 5.728, 18.085], [8.582, 7.846, 15.583], [2.402, 7.534, 19.807], [10.363, 3.744, 12.296]]}, "structure_after_r2SCAN": {"cell_angstrom": [10.5, 10.5, 29.0], "elements": "O O O O Si O Si O O O O O Si O O Si Si Si O Si Si O O O Si O Si O O Si O O O Si O O O O O Si Si O O Si O O O O O Si Si O O O O O O Si Si O Si O O O Si Si O O Si O O Si O Hf Hf O O O O O O O O O O O O Hf O O Hf Hf O O O Hf Hf O O Hf O Hf Hf O Hf Hf Hf Hf O O Hf O Hf O O O O O O O O O O Hf O O O O Hf Hf Hf Hf O O O O Hf O Hf O O Hf O O Sr O O O O Sr O Sr O O Sr Nb Sr O Nb O O O Sr", "tags": "0100111100100001010001101111000100100000111011001000101111110001101011012121122222111221122212221112111211211122221211112111212221121222222121111111111111111111111", "positions_angstrom": [[7.958, 3.794, 7.647], [6.212, 8.556, 10.022], [5.118, 6.359, 5.347], [9.864, 5.05, 6.096], [2.838, 9.863, 9.467], [0.713, 2.857, 9.763], [3.325, 4.385, 11.072], [6.561, 10.058, 12.16], [9.252, 0.925, 7.799], [0.346, 1.408, 5.666], [4.623, 3.537, 11.649], [6.62, 9.999, 7.661], [1.799, 3.466, 8.61], [5.679, 4.941, 7.436], [5.818, 0.955, 5.488], [1.177, 8.345, 11.472], [1.825, 1.175, 6.343], [6.09, 8.609, 11.634], [1.164, 7.209, 6.554], [4.845, 2.131, 6.039], [5.746, 4.946, 5.803], [6.398, 3.59, 9.689], [6.818, 2.167, 11.844], [1.703, 10.051, 6.349], [1.026, 1.356, 10.394], [4.572, 8.315, 12.137], [7.933, 6.199, 11.67], [6.993, 4.854, 11.814], [5.318, 7.782, 7.677], [0.31, 5.913, 7.128], [3.46, 8.271, 6.002], [2.044, 4.309, 11.986], [8.858, 8.914, 8.828], [5.643, 9.071, 8.61], [2.394, 9.213, 10.87], [2.117, 8.838, 8.428], [7.311, 4.863, 5.339], [4.976, 3.59, 5.287], [1.847, 2.175, 7.631], [2.095, 8.552, 6.829], [9.425, 7.495, 9.398], [6.518, 0.821, 15.845], [7.93, 0.556, 10.128], [9.296, 1.217, 6.169], [9.194, 5.974, 12.609], [3.09, 3.906, 9.49], [4.357, 10.012, 8.928], [9.771, 6.56, 8.154], [8.288, 6.627, 10.161], [6.4, 3.652, 8.12], [5.002, 7.804, 6.077], [8.697, 2.614, 5.593], [0.222, 7.683, 10.35], [8.28, 0.032, 5.62], [10.49, 0.2, 9.905], [6.029, 4.108, 15.84], [3.951, 5.931, 11.061], [9.08, 0.015, 9.127], [9.276, 9.126, 16.289], [0.293, 9.025, 12.626], [6.719, 10.214, 6.024], [3.318, 1.574, 5.765], [5.481, 2.404, 7.549], [8.916, 0.754, 12.653], [7.626, 0.75, 11.734], [8.514, 4.124, 6.151], [2.437, 0.902, 9.727], [6.064, 8.851, 5.399], [6.187, 3.533, 11.271], [7.012, 7.424, 12.292], [1.253, 4.799, 7.861], [3.679, 6.915, 12.315], [6.807, 2.306, 21.702], [9.404, 9.297, 19.35], [8.272, 2.303, 23.094], [7.928, 5.876, 17.636], [10.762, 3.959, 19.916], [1.554, 5.806, 21.705], [1.554, 9.31, 21.702], [1.557, 2.309, 21.712], [9.53, 9.319, 21.504], [4.318, 7.56, 23.461], [8.129, 0.71, 19.087], [10.59, 2.552, 17.752], [2.857, 2.246, 18.116], [7.124, 4.051, 23.524], [4.281, 9.32, 21.505], [0.305, 0.312, 13.623], [5.834, 2.342, 17.961], [4.316, 4.058, 23.471], [5.694, 7.554, 21.995], [8.276, 5.803, 23.093], [8.165, 7.693, 19.374], [1.879, 7.558, 23.514], [9.532, 2.307, 21.512], [5.688, 0.556, 21.994], [6.763, 4.223, 18.025], [5.377, 9.295, 17.829], [3.995, 6.486, 13.81], [10.938, 0.559, 21.996], [5.136, 0.532, 19.746], [6.579, 7.494, 17.788], [4.082, 9.142, 19.404], [7.129, 7.554, 23.52], [4.085, 5.797, 19.465], [6.555, 0.407, 17.823], [8.276, 9.308, 23.091], [4.319, 2.445, 19.397], [10.604, 0.54, 19.848], [2.6, 9.41, 18.151], [3.026, 5.806, 23.091], [6.804, 9.305, 21.705], [3.025, 2.307, 23.099], [9.564, 4.058, 23.468], [3.046, 4.051, 19.863], [1.872, 0.556, 23.523], [1.956, -0.152, 14.6], [5.382, 5.74, 17.898], [2.187, 7.456, 16.101], [8.271, 3.988, 19.365], [9.563, 0.555, 23.469], [10.672, 7.665, 19.828], [5.576, 4.099, 19.824], [9.294, 5.915, 19.296], [7.121, 0.556, 23.52], [7.975, 9.336, 17.325], [4.314, 0.559, 23.467], [1.876, 4.06, 23.526], [10.941, 7.559, 21.992], [9.471, 2.265, 19.415], [1.61, 7.481, 17.979], [10.94, 4.055, 22.0], [10.741, 5.767, 17.991], [9.531, 5.809, 21.508], [9.568, 7.56, 23.461], [4.284, 5.804, 21.508], [3.025, 9.311, 23.089], [4.281, 2.311, 21.513], [5.688, 4.052, 21.999], [1.595, 3.957, 16.236], [6.805, 5.802, 21.709], [1.638, 3.969, 18.372], [5.448, 7.55, 19.771], [10.697, 2.282, 14.534], [3.98, 8.801, 15.006], [5.981, 7.454, 15.956], [0.999, 1.421, 11.99], [2.056, 7.238, 12.301], [10.42, 8.94, 17.543], [0.539, 6.962, 14.273], [8.042, 3.129, 14.028], [1.46, 0.554, 16.87], [9.826, 4.978, 15.045], [9.755, 10.429, 15.485], [3.8, 5.314, 15.789], [10.318, 3.466, 15.868], [7.566, 6.107, 14.711], [8.311, 3.038, 16.768], [7.074, 2.611, 15.393], [2.748, 5.644, 17.949], [9.125, 7.815, 15.43], [2.916, 7.453, 19.64], [10.294, 3.657, 12.372]]}, "run_times": ["melt and quench of 2 cells with the learned potential PET-MAD, 64 runs (163 atoms): 3,030 to 8,620 s each on 4 vCPUs (AMD EPYC, Intel Xeon).", "r²SCAN relaxation, 128 runs (163 atoms): 146 to 1,236 s each on 16 vCPUs (AMD EPYC, Intel Xeon).", "HSE06 single point, 4 runs (163 atoms): 432 to 804 s each on 16 vCPUs (AMD EPYC)."]}